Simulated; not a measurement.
{"formula": "TaV2N", "space_group": "C2/m", "property": "relaxed structure and formation energy", "method": {"name": "r²SCAN", "program": "dft", "known_error": "On compounds other than oxides and halides in our tests, it missed measured formation enthalpies by 0.06 eV per atom and volumes by 1.6% on average. Its competing phases and elements may have used any of our builds. Put on one zero, their energies agreed within 0.13 meV per atom in nine of ten, but about one magnetic run in fifty ended in another state."}, "notes": ["A learned potential took the relaxation's first steps, and DFT finished it. No distortion of lower symmetry was looked for, except any that an order of spins or orbitals brings, so the crystal may be unstable against one.", "The values with spin–orbit coupling rest on a further run, with no atom moved. All the others leave it out.", "The hull is built from a list of measured and predicted phases of these elements, in the same method. Most of those were relaxed by a learned potential and then loosely by DFT, which in a few left the potential's cell as it was.", "In our tests the cohesive energies of 22 transition metals missed by 0.4 eV per atom on average, and a compound carries its elements' errors in proportion.", "The states at the Fermi level are averaged over about 0.1 eV.", "The formation energy is relative to bcc Ta, bcc V and N₂ molecules.", "Our list of phases has no other structure of this formula, so none was compared."], "values": {"formation_energy_eV_per_atom": -0.84, "energy_above_hull_meV_per_atom": 13, "cohesive_energy_eV_per_atom": 6.36, "band_gap_eV": 0.0, "states_at_fermi_level_per_eV_per_atom": 0.51, "unenhanced_sommerfeld_coefficient_mJ_per_K2_per_mol_of_atoms": 1.2, "density_g_per_cm3": 9.99, "volume_Å3_per_atom": 12.33, "magnetic_order": "none", "formation_energy_with_spin_orbit_eV_per_atom": -0.84, "band_gap_with_spin_orbit_eV": 0.0, "states_at_fermi_level_with_spin_orbit_per_eV_per_atom": 0.51, "dimensions_of_bonding": 3, "is_polar": false, "nearest_neighbours_Å": {"V–N": 1.95, "Ta–N": 2.2}, "neighbours": {"Ta": "2 N at 2.20 Å (180° apart), 12 V at 2.75 to 3.20 Å and 2 Ta at 2.84 Å", "V": "2 N at 1.95 and 2.00 Å (92° apart), 5 V (2 at 2.56, 1 at 2.75 and 2 at 2.84 Å) and 6 Ta at 2.75 to 3.20 Å", "N": "4 V (2 at 1.95 and 2 at 2.00 Å) and 2 Ta at 2.20 Å [NV₄Ta₂ octahedron]"}, "lowest_mixture_of_other_formulas": [{"formula": "V2N", "space_group": "P-31m", "share_of_atoms": 0.469, "formation_energy_eV_per_atom": -1.094, "structure_is_from": "the Materials Project"}, {"formula": "Ta3V3N", "space_group": "Fd-3m", "share_of_atoms": 0.438, "formation_energy_eV_per_atom": -0.557, "structure_is_by_analogy": true}, {"formula": "Ta2N", "space_group": "P-31m", "share_of_atoms": 0.094, "formation_energy_eV_per_atom": -1.035, "structure_is_from": "the Materials Project"}], "energy_above_that_mixture_meV_per_atom": 13}, "structure": {"cell": {"a": 7.96, "b": 4.395, "c": 2.837, "beta": 96.35}, "sites": [["Ta", "2a", 0, 0, 0], ["V", "4i", 0.326, 0, 0.4325], ["N", "2b", 0, 0.5, 0]], "relaxed_in": "r²SCAN", "before_relaxation": {"source": "a calculated one from the Alexandria database", "space_group": "C2/m", "cell": {"a": 8.022, "b": 4.408, "c": 2.859, "beta": 96.57}, "sites": [["Ta", "2a", 0, 0, 0], ["V", "4i", 0.326, 0, 0.4297], ["N", "2b", 0, 0.5, 0]]}}, "notes_on_the_results": {"notes": ["The relaxed crystal is itself among the listed phases, one from Alexandria.", "No lower state came from starting with parallel or opposed spins."]}, "run_times": {"relaxation_and_ground_state": ["The learned potential PET-OMat, first guess at the structure, which DFT may not use (4 atoms): 7 s on 4 vCPUs (AMD EPYC).", "r²SCAN single point, 11 runs: from 7 s (4 atoms, 640 k-points, light settings) to 20 s (8 atoms, 320 k-points, spin-polarised, light settings) on 4 vCPUs (AMD EPYC), summing to 2.5 min.", "r²SCAN relaxation, 2 runs (4 atoms): 10 s (864 k-points, 7 steps) and 33 s (4,320 k-points, 5 steps) on 16 vCPUs (AMD EPYC).", "r²SCAN single point with band energies (4 atoms, 880 k-points, bands at 1,097 k-points): 8 s on 16 vCPUs (AMD EPYC).", "r²SCAN single point with density of states (4 atoms, 3,087 k-points): 13 s on 16 vCPUs (AMD EPYC).", "r²SCAN+SOC single point with density of states (4 atoms, 3,087 k-points): 26 s on 16 vCPUs (AMD EPYC).", "Together these used 35 vCPU-minutes."]}}